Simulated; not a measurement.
{"formula": "NaSnS2", "space_group": "R-3m", "property": "electron–phonon coupling and superconductivity", "method": {"name": "An attempt at harmonic phonons and their coupling to the electrons by linear response in PBEsol, with spin–orbit coupling", "program": "dft", "known_error": "In our tests on 11 heavy superconductors it gave 0.4 to 3.4 times the measured transition temperatures, and typically 0.8 times."}, "notes": ["The second relaxation has no spin–orbit coupling.", "It's in PBEsol since we don't run r²SCAN's linear response with spin–orbit coupling."], "structure": {"cell": {"a": 3.872, "c": 20.317}, "sites": [["Na", "3a", 0, 0, 0], ["Sn", "3b", 0, 0, 0.5], ["S", "6c", 0, 0, 0.2435]], "relaxed_in": "r²SCAN", "starting_structure": "a calculated one from the Materials Project"}, "values": {"electron_phonon_coupling_lambda": null, "superconducting_temperature_K": null}, "ground_state": {"method": "r²SCAN", "program": "dft", "energy_above_hull_meV_per_atom": 90, "magnetic_order": "none"}, "notes_on_the_results": {"notes": ["No value is given. In PBEsol it has an imaginary harmonic phonon, of 14.0i meV at q = (0.25, 0.25, 0) in the reciprocal axes of the cell that is given. The crystal may distort, or be held by its atoms' own motion, or the functional may be wrong. In that phonon, S has 99% of the atoms' mean square displacement. That displacement is 95% in the plane of a and b. Of the mean square motion between S and its nearest neighbours (Na and Sn), 31% is along the bonds and the rest across them. For the linear response, the crystal was first relaxed again in PBEsol, where its volume is 1.5% smaller."]}, "run_times": {"this_property": ["PBEsol single point (4 atoms, 108 k-points): 4 s on 4 vCPUs (Intel Xeon).", "PBEsol relaxation (4 atoms, 500 k-points, 6 steps): 7 s on 4 vCPUs (Intel Xeon).", "PBEsol relaxation (4 atoms, 2,916 k-points, 6 steps): 10 s on 16 vCPUs (Intel Xeon).", "PBEsol+SOC DFPT electron–phonon coupling with its ground state, Boltzmann resistivity and Eliashberg equations, stopped early after an imaginary phonon (4 atoms, 432 k-points, 16-point q-mesh): 64 s on 60 vCPUs (Intel Xeon).", "Together these used 67 vCPU-minutes."]}}